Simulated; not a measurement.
{"formula": "NiIr3Si2", "space_group": "P-4m2", "property": "electric field gradients and quadrupole couplings", "method": {"name": "r²SCAN", "program": "our DFT code", "known_error": "These runs use's own PAW data, which differ from the ground state's."}, "notes": ["The gradients are for atoms at rest. Vzz is the tensor's principal value of largest size. A coupling is the size of eQVzz/h, for the isotope's tabulated quadrupole moment Q (Stone, IAEA, INDC(NDS)-0833, 2021). A site's number counts its element's sites in the structure's order.", "Spin–orbit coupling is left out, which can move the gradients at and beside Ir. In our tests it moved some heavy elements' by next to nothing, and Bi's in Bi₂Se₃ by over half."], "caution": "Some of these results are doubtful; see the notes after them.", "structure": {"cell": {"a": 3.913, "c": 5.553}, "sites": [["Ni", "1a", 0, 0, 0], ["Ir", "1b", 0.5, 0.5, 0], ["Ir", "1c", 0.5, 0.5, 0.5], ["Ir", "1d", 0, 0, 0.5], ["Si", "2g", 0, 0.5, 0.248]], "relaxed_in": "r²SCAN", "starting_structure": "a calculated one from the Open Quantum Materials Database"}, "values": {"sites": {"Ni": {"Vzz_1e21_V_per_m2": 0.54, "asymmetry": 0.0, "isotope": "61Ni", "quadrupole_coupling_size_MHz": 2.12, "highest_NQR_line_MHz": 1.06}, "Ir1": {"Vzz_1e21_V_per_m2": -10.9, "asymmetry": 0.0, "Vzz_axis": "along c", "isotope": "191Ir", "quadrupole_coupling_size_MHz": 215, "highest_NQR_line_MHz": 108}, "Ir2": {"Vzz_1e21_V_per_m2": -2.33, "asymmetry": 0.0, "Vzz_axis": "along c", "isotope": "191Ir", "quadrupole_coupling_size_MHz": 46.0, "highest_NQR_line_MHz": 23.0}, "Ir3": {"Vzz_1e21_V_per_m2": 10.8, "asymmetry": 0.0, "Vzz_axis": "along c", "isotope": "191Ir", "quadrupole_coupling_size_MHz": 213, "highest_NQR_line_MHz": 106}, "Si": {"Vzz_1e21_V_per_m2": 0.95, "asymmetry": 0.76}}}, "ground_state": {"method": "r²SCAN", "program": "our DFT code", "energy_above_hull_meV_per_atom": 34, "magnetic_order": "none"}, "notes_on_the_results": {"notes": ["By Löwdin's projections in our DFT code, Ir1's d orbitals hold 8.16 electrons, and dxy + dx²−y² − (dxz + dyz)/2 − dz² is +0.04, with z along the axis of Vzz; Ir2's d orbitals hold 8.11 electrons, and dxy + dx²−y² − (dxz + dyz)/2 − dz² is −0.04, with z along the axis of Vzz; Ir3's d orbitals hold 8.11 electrons, and dxy + dx²−y² − (dxz + dyz)/2 − dz² is −0.06, with z along the axis of Vzz. These counts move charge from anions to cations, so they compare only between sites with like neighbours, and to about 0.03 electron. A positive imbalance makes Vzz more positive, but uneven p orbitals, which aren't counted, often outweigh it.", "The gradient at Ir1, Ir2 and Ir3 is less sure than the known error says.", "The gradient at Ni is less sure than the known error says. In our repeats of gradients over 0.3 × 10²¹ V/m² that passed our other checks, our DFT code's and VASP's sizes differed by over a quarter at 17 of 48 sites of Ni, against 4% of the sites of most other elements.", "At Ni and Si, a coarser mesh of k-points may change the gradient by up to a quarter, or by 0.04 × 10²¹ V/m² where it is small."]}, "run_times": {"this_property": ["Our DFT code, r²SCAN single point with electric field gradients (6 atoms, 4,500 k-points): 60 s on 4 vCPUs (Intel Xeon).", "Our DFT code, r²SCAN single point with electric field gradients on a coarser k-mesh as a check (6 atoms, 2,048 k-points): 22 s on 4 vCPUs (Intel Xeon).", "Our DFT code, r²SCAN single point (6 atoms, 972 k-points): 24 s on 4 vCPUs (AMD EPYC).", "Together these used 7.1 vCPU-minutes."]}}